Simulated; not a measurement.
{"formula": "CsPbBr3", "space_group": "Pnma", "property": "the elastic constants, and the bulk, shear and Young's moduli", "method": {"name": "small strains, starting from the crystal as relaxed in BEEF-vdW", "program": "VASP 6.6.1", "run_in": "BEEF-vdW", "as_run": ["VASP strained the relaxed crystal, in BEEF-vdW."], "in_general": "The cell is strained slightly along each independent direction, its atoms are relaxed, and the elastic constants are read from the stresses, in the ground state's own method and magnetic order. The moduli are Hill's means for a dense polycrystal at 0 K. They say how a perfect crystal gives at first, and nothing of when it yields or breaks. Our DFT code, VASP or ABINIT gives the forces and stresses, and our own scripts fit the constants to them. Outside our DFT code they also relax the atoms, and they correct VASP's stress for its cutoff."}, "notes": ["VASP strained the relaxed crystal, in BEEF-vdW."], "values": {"bulk_modulus_in_GPa": 16, "shear_modulus_in_GPa": 6, "Young's_modulus_in_GPa": 17}, "structure": {"cell": {"a": 8.589, "b": 12.052, "c": 8.346}, "sites": [["Cs", "4c", 0.055, 0.25, 0.4852], ["Pb", "4a", 0, 0, 0], ["Br", "4c", 0.4904, 0.25, 0.5707], ["Br", "8d", 0.2037, 0.5365, 0.7011]], "relaxed_in": "BEEF-vdW", "starting_structure": "a measured one from the Crystallography Open Database"}, "notes_on_the_results": {"notes": ["Elastic constants in GPa (atoms relaxed under strains of about 1%, x along a and y in the plane of a and b): C₁₁ = 25.0, C₁₂ = 10.5, C₁₃ = 15.4, C₂₂ = 30.3, C₂₃ = 11.5, C₃₃ = 19.4, C₄₄ = 5.5, C₅₅ = 10.1, C₆₆ = 6.3.", "A polycrystal, by Hill's mean: bulk modulus 16.5 GPa, shear modulus 6.3 GPa, Young's modulus 16.8 GPa, Poisson's ratio 0.33."]}, "run_times": {"this_calculation": ["The learned potential PET-OMat, finite-difference Hessian to precondition DFT's relaxation, 7 runs (20 atoms): 10 to 11 s each on 4 vCPUs (AMD EPYC), summing to 73 s.", "VASP, BEEF-vdW relaxation in a fixed cell for the elastic constants, 7 runs (20 atoms, 24 k-points): from 3.4 min (2 steps) to 8.5 min (3 steps) on 32 vCPUs, summing to 51 min.", "Together these used 27 vCPU-hours."]}}